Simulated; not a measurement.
{"material": "amorphous SiO₂/largely crystalline HfO₂ with an oxide layer of 75% Na and 25% Ga", "family": "dipole layers between amorphous silica and largely crystalline hafnia", "design": {"dopant": "Ga", "codopant": "Na", "share": 75}, "added_cations_1e14_per_cm2": {"Ga": 1.81, "Na": 5.44}, "method": "Learned potentials made this structure. NEP89 quenched the two films, and PET-MAD relaxed them, and then, with every mass set to 25 u, melted the middle of the stack at 5000 K, held it at 3200 K for 4.5 ps, cooled it to 1400 K in 9 ps and then to 100 K, and relaxed it. r²SCAN at 500 eV (PAW, Γ point, dipole correction) then relaxed it for up to 12 steps, towards 0.12 eV/Å. Atoms tagged 0 stayed where the potentials put them, and those tagged 2 moved as one body. The undoped stacks' and crystalline oxides' values were calculated beforehand in the DFT code, with the same PAW files. A threshold shift is the vacuum step of a blank, which is the same stack with a layer of HfO₂, less this stack's.", "check_against_measurements": "This method missed its check: for six elements, differences between mean shifts were 0.32 V off, where 0.25 was allowed and predicting no change gives 0.44. That supports a large change's direction, and not its size. The other quantities are unchecked. No measured shift was compared for Ga. No measured shift was compared for Na.", "limits": "There is no silicon channel, gate metal or fixed charge, and the layer was put at the interface by hand. The potentials have no explicit long-range electrostatics. PET-MAD's energies favour large dipoles more than r²SCAN's do, so it probably exaggerates differences between layers. The slab's free faces can set its gap. The melt's height is fixed by an assumed volume for each oxide, which the added thickness mostly repeats.", "note": "This is one small glass. Its step scatters from glass to glass by 0.6 to 1.2 V, depending on the layer, so only the mean of many is a prediction. A state's shares are as the DFT code divides it among the atoms, and another division would give other shares.", "zero_of_the_shifts": "The blank only adds HfO₂ to HfO₂, which should shift nothing, yet its vacuum step lies 0.26 ± 0.05 V from that of the stack with no layer, for an unknown cause. So the zero of these shifts is unsure by about that much, and those from the blank were mostly more negative than the measured ones.", "threshold_shift_of_all_cells_V": {"mean": -1.174, "standard_error": 0.081, "cells": 125, "mean_from_the_stack_with_no_layer": -0.91}, "r2SCAN": {"vacuum_step_hafnia_less_silica_eV": -0.452, "slab_gap_eV": 4.138, "highest_filled_state_shares": {"O": 0.96, "Si": 0.0, "Hf": 0.04, "Na": 0.0, "Ga": 0.0}, "lowest_empty_state_shares": {"O": 0.57, "Si": 0.08, "Hf": 0.13, "Na": 0.13, "Ga": 0.09}, "threshold_shift_V": -1.228, "largest_force_left_eV_per_angstrom": 0.084, "dopants": {"Ga": {"effective_coordination_number": 3.95, "oxygen_bond_angstrom": 1.863, "share_of_its_oxygens_on_Si": 0.25, "share_of_its_oxygens_on_Hf": 0.75}, "Na": {"effective_coordination_number": 4.08, "oxygen_bond_angstrom": 2.389, "share_of_its_oxygens_on_Si": 0.5, "share_of_its_oxygens_on_Hf": 0.75}}, "Si_O_Si_bridges": 43, "oxygens_on_one_Si": 10, "O_O_bonds": 0}, "structure_from_the_learned_potentials": {"cell_angstrom": [10.5, 10.5, 29.0], "elements": "O O Si O O Si O Si Si O O O Si O O O O O O O O O O Si O O O O O Si Si O Si Si O O O O Si O O O O Si Si O Si Si Si O O Si Si O Si O O O Si O O O Si O Si O O Si O O O Si O O Hf O O O Hf O Hf O O O O O O Hf O O Hf O O O O O Hf O Hf O Hf O Hf O Hf Hf O Hf Hf Hf O Hf O O Hf O O Hf O Hf O Hf O O O O O O O O Hf Hf O Hf O O O O Hf O Hf O O O O Na Na Ga O Ga Na Na O Na O Na O O", "tags": "10111001000001111011110001100110010111100010001010000010110100100001101012122121121112211211112112221122221222212121212211221221111211122221121211111111111111", "positions_angstrom": [[6.466, 6.503, 11.118], [4.267, 9.809, 9.107], [1.143, 0.902, 11.817], [9.327, 6.247, 14.782], [1.268, 2.386, 12.614], [1.011, 0.326, 7.06], [6.202, 9.382, 7.186], [6.864, 8.964, 13.126], [4.406, 6.244, 7.528], [1.91, 1.123, 5.958], [3.037, 5.492, 7.919], [6.726, 3.792, 5.499], [10.164, 8.204, 6.947], [1.236, 6.609, 10.221], [7.541, 10.336, 13.632], [6.956, 7.891, 14.339], [10.257, 0.921, 10.962], [7.624, 4.59, 7.917], [2.968, 9.057, 10.956], [7.82, 8.577, 11.869], [0.922, 10.254, 12.89], [2.291, 0.912, 10.626], [8.337, 10.475, 8.177], [10.288, 6.881, 9.488], [7.386, 8.302, 9.226], [1.996, 4.098, 9.698], [8.203, 1.944, 12.235], [5.408, 3.419, 7.78], [9.9, 5.67, 8.482], [3.76, 9.239, 12.412], [5.351, 5.283, 11.303], [10.489, 1.35, 7.765], [3.357, 1.663, 6.485], [2.22, 5.379, 10.685], [8.288, 2.269, 6.845], [1.546, 4.951, 12.138], [3.799, 5.705, 10.87], [0.94, 8.113, 15.185], [7.62, 7.562, 10.65], [9.252, 4.658, 5.995], [2.946, 2.609, 7.766], [0.332, 9.541, 6.334], [3.523, 0.17, 13.159], [2.288, 4.052, 8.094], [7.985, 3.82, 6.527], [8.599, 2.178, 9.481], [9.211, 2.129, 10.96], [4.647, 9.438, 7.566], [2.786, 10.136, 9.716], [0.233, 6.815, 6.312], [1.908, 10.267, 8.284], [6.268, 4.406, 8.77], [8.918, 1.454, 8.083], [4.84, 5.424, 6.163], [0.427, 3.779, 12.355], [10.433, 8.205, 8.561], [5.388, 9.032, 12.422], [6.066, 4.05, 10.332], [7.622, 9.087, 7.84], [9.113, 6.884, 10.589], [4.16, 0.255, 6.713], [5.475, 5.844, 8.737], [8.125, 1.332, 13.821], [4.175, 7.852, 7.319], [10.364, 5.351, 6.95], [8.543, 8.26, 6.787], [1.026, 4.237, 7.093], [9.592, 4.658, 15.026], [5.383, 4.641, 12.738], [4.233, 2.712, 5.569], [9.998, 3.545, 11.058], [5.255, 3.833, 6.184], [4.914, 2.079, 16.962], [6.694, 0.854, 23.441], [4.851, 2.83, 18.946], [6.697, 4.354, 23.451], [1.442, 0.852, 23.442], [1.522, 6.243, 18.051], [2.738, 9.595, 23.072], [9.839, 4.197, 13.452], [6.376, 5.995, 18.84], [9.464, 2.602, 21.682], [5.458, 1.031, 19.801], [6.396, 3.86, 18.042], [2.934, 3.454, 18.833], [9.135, 7.854, 23.494], [6.742, 6.101, 21.489], [9.423, 0.072, 17.766], [5.02, 4.622, 19.925], [6.738, 9.604, 21.484], [10.106, 6.103, 19.14], [0.391, 3.99, 15.734], [0.157, 7.884, 19.905], [5.307, 9.829, 17.632], [6.743, 2.61, 21.487], [5.786, 7.768, 19.803], [6.978, 2.731, 16.438], [1.49, 6.098, 21.489], [2.74, 2.598, 23.075], [6.694, 7.855, 23.442], [6.308, 9.655, 19.311], [0.202, 4.165, 19.732], [7.99, 9.601, 23.068], [4.21, 9.597, 21.682], [0.076, 0.852, 21.968], [7.991, 2.6, 23.072], [3.366, 9.344, 15.967], [7.991, 6.101, 23.074], [2.739, 6.096, 23.077], [0.076, 7.851, 21.968], [3.884, 7.848, 23.499], [2.038, 9.656, 14.501], [3.888, 4.346, 23.501], [8.261, 5.487, 19.206], [5.324, 7.848, 21.971], [9.682, 6.913, 17.343], [4.213, 6.098, 21.688], [1.664, 9.426, 19.462], [1.442, 7.848, 23.444], [0.079, 4.351, 21.972], [0.72, 9.343, 17.705], [3.746, 0.39, 17.051], [9.135, 0.848, 23.493], [9.462, 9.602, 21.676], [8.846, 9.465, 16.262], [3.883, 0.843, 23.495], [1.493, 2.608, 21.488], [0.251, 0.719, 19.838], [0.236, 1.836, 17.539], [2.701, 0.642, 18.748], [3.156, 6.048, 19.238], [5.33, 4.35, 21.976], [8.192, 4.145, 15.673], [1.235, 2.438, 19.205], [2.998, 7.999, 19.514], [4.215, 2.601, 21.688], [1.489, 9.599, 21.485], [9.138, 4.349, 23.495], [5.324, 0.848, 21.969], [4.458, 6.126, 17.892], [8.299, 7.619, 15.955], [1.446, 4.351, 23.45], [6.846, 2.1, 14.488], [9.463, 6.101, 21.685], [9.485, 1.516, 14.672], [5.979, 2.538, 12.235], [8.226, 3.132, 19.587], [0.459, 2.131, 15.71], [8.048, 1.576, 17.508], [0.847, 7.629, 16.898], [3.236, 2.294, 13.892], [4.906, 7.785, 16.334], [2.025, 1.132, 15.496], [0.797, 7.075, 13.18], [2.97, 8.199, 13.364], [7.192, 5.616, 13.628], [8.201, 9.722, 19.006], [6.908, 7.005, 17.169]]}, "structure_after_r2SCAN": {"cell_angstrom": [10.5, 10.5, 29.0], "elements": "O O Si O O Si O Si Si O O O Si O O O O O O O O O O Si O O O O O Si Si O Si Si O O O O Si O O O O Si Si O Si Si Si O O Si Si O Si O O O Si O O O Si O Si O O Si O O O Si O O Hf O O O Hf O Hf O O O O O O Hf O O Hf O O O O O Hf O Hf O Hf O Hf O Hf Hf O Hf Hf Hf O Hf O O Hf O O Hf O Hf O Hf O O O O O O O O Hf Hf O Hf O O O O Hf O Hf O O O O Na Na Ga O Ga Na Na O Na O Na O O", "tags": "10111001000001111011110001100110010111100010001010000010110100100001101012122121121112211211112112221122221222212121212211221221111211122221121211111111111111", "positions_angstrom": [[6.472, 6.541, 11.142], [4.267, 9.809, 9.107], [1.193, 1.056, 11.776], [9.363, 6.546, 14.708], [1.278, 2.549, 12.557], [1.011, 0.326, 7.06], [6.202, 9.382, 7.186], [6.896, 9.158, 13.071], [4.406, 6.244, 7.528], [1.91, 1.123, 5.958], [3.037, 5.492, 7.919], [6.726, 3.792, 5.499], [10.164, 8.204, 6.947], [1.269, 6.639, 10.149], [7.625, 10.515, 13.543], [6.923, 8.123, 14.31], [10.31, 1.052, 10.924], [7.624, 4.59, 7.917], [2.975, 9.182, 11.007], [7.823, 8.661, 11.832], [0.97, 10.414, 12.851], [2.332, 1.026, 10.564], [8.337, 10.475, 8.177], [10.288, 6.881, 9.488], [7.386, 8.302, 9.226], [2.029, 4.113, 9.703], [8.261, 2.119, 12.23], [5.408, 3.419, 7.78], [9.9, 5.67, 8.482], [3.796, 9.461, 12.441], [5.362, 5.314, 11.299], [10.489, 1.35, 7.765], [3.357, 1.663, 6.485], [2.247, 5.428, 10.653], [8.288, 2.269, 6.845], [1.575, 5.073, 12.117], [3.824, 5.749, 10.837], [0.892, 8.465, 15.176], [7.635, 7.59, 10.664], [9.252, 4.658, 5.995], [2.946, 2.609, 7.766], [0.332, 9.541, 6.334], [3.561, 0.431, 13.111], [2.288, 4.052, 8.094], [7.985, 3.82, 6.527], [8.599, 2.178, 9.481], [9.248, 2.243, 10.941], [4.647, 9.438, 7.566], [2.797, 10.198, 9.72], [0.233, 6.815, 6.312], [1.908, 10.267, 8.284], [6.268, 4.406, 8.77], [8.918, 1.454, 8.083], [4.84, 5.424, 6.163], [0.417, 3.934, 12.303], [10.433, 8.205, 8.561], [5.422, 9.275, 12.374], [6.077, 4.076, 10.337], [7.622, 9.087, 7.84], [9.118, 6.899, 10.589], [4.16, 0.255, 6.713], [5.475, 5.844, 8.737], [8.176, 1.514, 13.82], [4.175, 7.852, 7.319], [10.364, 5.351, 6.95], [8.543, 8.26, 6.787], [1.026, 4.237, 7.093], [9.566, 4.954, 14.912], [5.336, 4.67, 12.737], [4.233, 2.712, 5.569], [10.019, 3.673, 10.984], [5.255, 3.833, 6.184], [4.864, 2.512, 16.882], [6.649, 1.329, 23.38], [4.818, 3.292, 18.87], [6.652, 4.828, 23.39], [1.398, 1.327, 23.38], [1.512, 6.657, 18.049], [2.693, 10.069, 23.011], [9.825, 4.424, 13.36], [6.366, 6.446, 18.788], [9.419, 3.076, 21.62], [5.425, 1.503, 19.734], [6.366, 4.287, 17.952], [2.9, 3.906, 18.786], [9.09, 8.328, 23.432], [6.697, 6.575, 21.428], [9.389, 0.477, 17.688], [4.993, 5.088, 19.855], [6.694, 10.078, 21.422], [10.078, 6.548, 19.124], [0.367, 4.308, 15.635], [0.114, 8.356, 19.844], [5.33, 10.31, 17.548], [6.698, 3.085, 21.426], [5.764, 8.231, 19.723], [6.913, 3.086, 16.371], [1.446, 6.573, 21.428], [2.696, 3.072, 23.014], [6.65, 8.33, 23.381], [6.281, 10.126, 19.254], [0.159, 4.606, 19.67], [7.945, 10.075, 23.006], [4.166, 10.071, 21.62], [0.032, 1.326, 21.906], [7.946, 3.074, 23.01], [3.29, 9.672, 16.058], [7.946, 6.575, 23.013], [2.694, 6.57, 23.015], [0.031, 8.325, 21.907], [3.839, 8.322, 23.438], [2.056, 9.951, 14.518], [3.844, 4.821, 23.44], [8.237, 5.913, 19.153], [5.28, 8.323, 21.91], [9.685, 7.31, 17.306], [4.168, 6.573, 21.627], [1.629, 9.881, 19.414], [1.397, 8.322, 23.383], [0.034, 4.826, 21.91], [0.69, 9.773, 17.645], [3.707, 0.803, 17.012], [9.09, 1.323, 23.431], [9.417, 10.077, 21.615], [8.786, 9.832, 16.22], [3.838, 1.317, 23.433], [1.448, 3.082, 21.427], [0.216, 1.182, 19.781], [0.24, 2.231, 17.47], [2.685, 1.08, 18.703], [3.17, 6.505, 19.201], [5.285, 4.825, 21.914], [8.133, 4.459, 15.508], [1.198, 2.895, 19.144], [2.964, 8.464, 19.47], [4.17, 3.075, 21.627], [1.444, 10.073, 21.424], [9.094, 4.824, 23.434], [5.28, 1.323, 21.908], [4.438, 6.587, 17.827], [8.342, 7.962, 15.892], [1.401, 4.825, 23.388], [6.884, 2.255, 14.48], [9.418, 6.575, 21.624], [9.552, 1.726, 14.637], [6.01, 2.561, 12.241], [8.212, 3.563, 19.505], [0.482, 2.458, 15.648], [8.034, 2.005, 17.44], [0.863, 8.032, 16.909], [3.314, 2.615, 13.818], [4.954, 8.224, 16.276], [2.066, 1.474, 15.434], [0.941, 7.195, 13.33], [3.055, 8.46, 13.469], [6.957, 5.826, 13.798], [8.173, 10.18, 18.96], [6.936, 7.393, 17.101]]}, "run_times": ["melt and quench of 2 cells with the learned potential PET-MAD, 64 runs (158 atoms): 2,685 to 6,241 s each on 4 vCPUs (AMD EPYC, Intel Xeon).", "r²SCAN relaxation, 125 runs (158 atoms): 138 to 780 s each on 16 vCPUs (AMD EPYC, Intel Xeon).", "HSE06 single point, 4 runs (158 atoms): 514 to 1,085 s each on 16 vCPUs (AMD EPYC, Intel Xeon)."]}